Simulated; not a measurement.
{"formula": "BaTiO3", "space_group": "P4mm", "property": "electronic permittivity and Born charges", "method": {"name": "HSE06 perturbation theory, with the ions held, on the structure from r²SCAN", "program": "dft", "known_error": "In our tests of HSE06 on 19 crystals without moments, the electronic permittivity was typically 2% from the measured one, and at worst 35% too low."}, "notes": ["The indices and the reflectance, at normal incidence, hold well below the gap and above the vibrations, and the polarisability is by Clausius and Mossotti's relation. A single permittivity is a mean over directions, and the single index and the reflectance follow from the mean electronic permittivity. The principal indices are listed lowest first, and the birefringence is their spread.", "Tensors have x along a and y in the plane of a and b, and a Born tensor is that of the atom at its site's listed position, with a row for each direction of the field. An element's sites are numbered in the structure's order.", "The remaining notes are on the crystal's structure and ground state.", "The gap in r²SCAN is typically 20 to 30% too narrow, by our tests."], "caution": "Some of these results are doubtful; see the notes after them.", "structure": {"cell": {"a": 3.972, "c": 4.113}, "sites": [["Ba", "1a", 0, 0, 0], ["Ti", "1b", 0.5, 0.5, 0.4819], ["O", "1b", 0.5, 0.5, 0.0391], ["O", "2c", 0.5, 0, 0.5221]], "relaxed_in": "r²SCAN", "starting_structure": "a measured one from the Crystallography Open Database"}, "values": {"electronic_permittivity": 4.99, "refractive_index": 2.23, "principal_refractive_indices": [2.164, 2.269, 2.269], "birefringence": 0.105, "reflectance_below_the_gap": 0.146, "electronic_polarisability_Å3_per_formula_unit": 8.85, "electronic_permittivity_tensor": [[5.15, 0, 0], [0, 5.15, 0], [0, 0, 4.68]], "born_charges_e": [{"site": "Ba", "mean": 2.76, "tensor": [[2.71, 0, 0], [0, 2.71, 0], [0, 0, 2.85]]}, {"site": "Ti", "mean": 6.16, "tensor": [[6.59, 0, 0], [0, 6.59, 0], [0, 0, 5.32]]}, {"site": "O1", "mean": -2.73, "tensor": [[-1.94, 0, 0], [0, -1.94, 0], [0, 0, -4.32]]}, {"site": "O2", "mean": -3.09, "tensor": [[-2.05, 0, 0], [0, -5.3, 0], [0, 0, -1.92]]}]}, "measured": ["Measured: electronic permittivity 5.3 (tetragonal perovskite, single crystal, ellipsometry).", "Measured: electronic permittivity 5.8 (from n squared).", "Measured: electronic permittivity 5.8 (square of refractive index).", "Measured: refractive index 2.4 (average index).", "Measured: size of the birefringence 0.097 (single crystal, at 450 nm).", "Measured: size of the birefringence 0.07 (single crystal).", "Measured: size of the birefringence 0.055 (tetragonal, single crystal, 298 K, negative, n_c - n_a = -0.055)."], "ground_state": {"method": "r²SCAN", "program": "dft", "energy_above_hull_meV_per_atom": 0, "magnetic_order": "none"}, "notes_on_the_results": {"notes": ["The structure's stability wasn't tested in HSE06. In r²SCAN a vibration at Γ is imaginary, at 129i cm⁻¹."]}, "run_times": {"this_property": ["HSE06 single point (5 atoms, 5×5×5 k-mesh): 9 s on 16 vCPUs (Intel Xeon).", "HSE06 DFPT permittivity and Born charges with their ground state (5 atoms, 5×5×5 k-mesh, 6×6×6 k-mesh for the field's response in a reduced basis, 3×3×3 k-mesh for the exact exchange in that response): 1.9 min on 16 vCPUs (Intel Xeon).", "Together these used 32 vCPU-minutes."]}}